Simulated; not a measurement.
{"formula": "FeAl4", "space_group": "C2/c", "property": "plasma frequency and Fermi velocity", "method": {"name": "r²SCAN", "program": "The DFT code and BoltzTraP2 26.3.1", "known_error": "In our tests on 28 metals, its plasma frequencies missed the measured ones by 13% in the median and were mostly too high, most of all in the magnets Fe and FeSn, at 1.7 and 2.6 times the measured."}, "notes": ["BoltzTraP2 interpolated the bands from 848 irreducible k-points. The sums over the Fermi surface are at 300 K, without spin–orbit coupling. The plasma frequency is Drude's, unscreened. All electrons are taken to have one mean free path λ, which isn't calculated. Correlations that make electrons heavier are left out.", "These are the figures of the magnetic order that is given, and can change much with that order.", "The remaining notes are on the crystal's structure and ground state.", "r²SCAN puts the magnetic metals Cr, Fe and Co too low in energy beside many of their compounds, so one that has been made can seem unstable, most of all where that element is among its competing phases.", "r²SCAN can give a metal moments that are too large, or that the real one lacks, and can choose the wrong order."], "values": {"plasma_frequency_eV": 1.94, "rms_fermi_velocity_1e5_m_per_s": 2.74, "resistivity_times_mean_free_path_1e-16_ohm_m2": 40.9, "lowest_plasma_frequency_eV": 1.59, "highest_plasma_frequency_eV": 2.18, "resistivity_times_mean_free_path_along_best_axis_1e-16_ohm_m2": 34.8, "resistivity_times_mean_free_path_along_worst_axis_1e-16_ohm_m2": 48.1, "spin_polarisation_of_current_percent": 41}, "structure": {"cell": {"a": 13.199, "b": 11.289, "c": 8.679, "beta": 127.97}, "sites": [["Fe", "4e", 0, 0.2176, 0.25], ["Fe", "8f", 0.2103, 0.4285, 0.842], ["Al", "4c", 0.25, 0.25, 0], ["Al", "4e", 0, 0.6157, 0.25], ["Al", "8f", 0.1131, 0.0571, 0.4613], ["Al", "8f", 0.1109, 0.2918, 0.5793], ["Al", "8f", 0.1212, 0.1595, 0.1441], ["Al", "8f", 0.1187, 0.3823, 0.281], ["Al", "8f", 0.2182, 0.4705, 0.1132]], "relaxed_in": "r²SCAN", "starting_structure": "a calculated one from the Alexandria database"}, "ground_state": {"method": "r²SCAN", "program": "dft", "energy_above_hull_meV_per_atom": 104, "magnetic_order": "ferromagnetic"}, "notes_on_the_results": {"notes": ["The plasma frequency is 2.18 eV along b, 1.99 at 17° from the normal to the ab plane and 1.59 at 17° from a, with a root mean square of 1.94.", "The resistivity times λ is 34.8 × 10⁻¹⁶ Ω m² along b, 42.0 at 9° from the normal to the ab plane and 48.1 at 9° from a, with a harmonic mean of 40.9.", "The mean plasma frequency is 1.62 eV for the majority spin and 1.05 eV for the minority spin, which add in squares. In these sums the two spins have 0.15 and 0.17 states per eV and atom, with root-mean-square velocities of 3.35 and 2.05 × 10⁵ m/s. With one relaxation time, the current's spin polarisation is 41%, in favour of the majority spin."]}, "run_times": {"this_property": ["r²SCAN single point with band energies, 9 runs (30 atoms, 180 k-points, spin-polarised): from 50 s (bands at 48 k-points) to 2.0 min (bands at 320 k-points) on 16 vCPUs (AMD EPYC), summing to 14 min.", "BoltzTraP2, band interpolation and Boltzmann transport, 4 runs (30 atoms, 16 bands): from 4 s (48 irreducible k-points) to 6 s (848 irreducible k-points) on 4 vCPUs (Intel Xeon), summing to 19 s.", "Together these used 3.7 vCPU-hours."]}}